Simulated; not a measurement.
{"formula": "InPuO4(OH)2", "space_group": "P-1", "property": "band gap", "method": {"name": "HSE06, without phonons or spin–orbit coupling", "program": "dft", "known_error": "We have no test on such magnets, and in our tests on four magnetic dioxides of actinides HSE06 missed the measured gap by 0.3 eV on average."}, "notes": ["Whether the gap is direct is judged in the zone of the magnetic cell, which is twice as large as the crystal's primitive cell and folds its bands.", "Spin–orbit coupling, which is left out, splits a partly filled f shell, and may change this gap markedly.", "The remaining notes are on the crystal's structure and ground state.", "A partly filled 5f shell has several states in r²SCAN, and a calculation can end in one that is up to 0.1 eV per atom above the lowest, with another gap and another ranking of the magnetic orders.", "r²SCAN puts the filled 5f levels of plutonium too high and the empty ones too low, so the real gap may be much wider than r²SCAN's, as it was by 1.5 to 2 eV in our tests of three dioxides.", "r²SCAN can choose the wrong magnetic order, or give one to a crystal that really has none."], "caution": "The crystal's structure or ground state is in some doubt; see the notes after the results.", "structure": {"cell": {"a": 5.045, "b": 5.172, "c": 5.661, "alpha": 62.98, "beta": 67.63, "gamma": 64.58}, "sites": [["In", "1a", 0, 0, 0], ["Pu", "1h", 0.5, 0.5, 0.5], ["O", "2i", 0.0808, 0.7575, 0.7566], ["O", "2i", 0.2665, 0.5808, 0.2688], ["O", "2i", 0.3993, 0.1394, 0.7311], ["H", "2i", 0.1044, 0.256, 0.2444]], "relaxed_in": "r²SCAN", "starting_structure": "a calculated one from the Alexandria database"}, "values": {"band_gap_eV": 3.02, "gap_type": "indirect", "least_direct_gap_eV": 3.1, "band_gap_with_spin_orbit_eV": null}, "ground_state": {"method": "r²SCAN", "program": "dft", "energy_above_hull_meV_per_atom": 90, "band_gap_eV": 1.78, "band_gap_with_spin_orbit_eV": 1.59, "magnetic_order": "antiferromagnetic"}, "notes_on_the_results": {"notes": ["HSE06 with spin–orbit coupling isn't set up here for magnets. The change that the coupling makes in r²SCAN would leave a gap of 2.82 eV, but what it does to this partly filled shell there needn't hold in HSE06.", "The remaining notes are on the crystal's structure and ground state.", "The ground state's moments on plutonium are the spins alone, without the orbital moments that spin–orbit coupling brings. The real moments on plutonium, and their order, may be quite different, or they may vanish."]}, "run_times": {"this_property": ["HSE06 single point with band energies, 2 runs (20 atoms, 32 k-points, bands at 4 k-points, spin-polarised): 4.5 to 8.4 min each on 16 vCPUs (Intel Xeon).", "PBEsol+U single point, 2 runs (20 atoms, 12 k-points, spin-polarised): 22 to 23 s each on 4 vCPUs (Intel Xeon).", "PBEsol+U search for the lowest filling of the orbitals (20 atoms, 12 k-points, spin-polarised, light settings): 14 s on 4 vCPUs (Intel Xeon).", "Together these used 3.5 vCPU-hours."]}}